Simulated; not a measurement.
{"formula": "PdAlPaO6", "space_group": "P312", "property": "Bader charges", "method": {"name": "r²SCAN, with Bader's analysis of the density", "program": "our DFT code", "known_error": "In our tests on over 100 crystals, our DFT code's and VASP's mean charges of an element differed by 0.01 e in the median, and by about 0.3 e at most, in perchlorates, where our DFT code's match a calculation with all the electrons."}, "notes": ["A Bader charge is not an oxidation state: in a salt it's usually smaller, and in an alloy it also counts how the atoms share the space.", "Our own script averages the atoms' charges, and gives any maximum of the density on a bond between two like atoms of a non-metal or metalloid to those atoms.", "The values leave out spin–orbit coupling.", "The remaining notes are on the crystal's structure and ground state.", "Few compounds of Pa have been made, so a missing competing phase is likelier than usual.", "Where empty 5f levels set the gap, that in r²SCAN can be far narrower than a hybrid functional's, and we haven't tested it against measurement."], "values": {"mean_charges_e": {"Pd": 1.54, "Al": 2.59, "Pa": 3.07, "O": -1.2}, "mean_basin_volumes_Å3": {"Pd": 10.6, "Al": 3.2, "Pa": 15.7, "O": 12.3}}, "structure": {"cell": {"a": 5.01, "c": 4.754}, "sites": [["Pd", "1a", 0, 0, 0], ["Al", "1c", "1/3", "2/3", 0], ["Pa", "1f", "2/3", "1/3", 0.5], ["O", "6l", 0.0252, 0.3465, 0.2246]], "relaxed_in": "r²SCAN", "starting_structure": "a calculated one from the Alexandria database"}, "ground_state": {"method": "r²SCAN", "program": "our DFT code", "energy_above_hull_meV_per_atom": 1, "magnetic_order": "none"}, "run_times": {"this_property": ["Our DFT code, r²SCAN single point with Bader charges (9 atoms, 8×8×8 k-mesh): 33 s on 4 vCPUs (Intel Xeon)."]}}